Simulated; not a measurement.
{"formula": "RbReO4", "space_group": "I4_1/a", "property": "Seebeck coefficient against doping and temperature", "of": {"carriers": "electrons"}, "method": {"name": "Boltzmann equation at a constant relaxation time, on HSE06's bands with spin–orbit coupling, as our own script fitted them to its levels and r²SCAN's", "program": "The DFT code and BoltzTraP2 26.3.1", "known_error": "In our only tests with gaps over 1 eV in r²SCAN, on three oxides and TiCoSb, whose gaps reach 2.2 eV, it fell short of all 14 measured coefficients, typically by a third."}, "notes": ["BoltzTraP2 interpolated the bands from 51 k-points that symmetry leaves distinct, and misses further points near the edges by about 2 meV.", "Each mass is that of one parabolic band with as many electrons and the same conductivity or Seebeck coefficient.", "The values without an axis are for grains of all orientations side by side.", "While one sign of carrier conducts, the coefficient depends on how the relaxation time changes with energy, and not on its length. The second set of values has scattering in proportion to the density of states, which in doped crystals missed measurements by more, nearly always falling short, and sometimes had the wrong sign.", "Doping only moves the Fermi level in the static crystal's bands, which is crude at 10²¹ per cm³. Phonon drag and polarons are left out, and whether the crystal can be so doped or so heated isn't calculated.", "The remaining notes are on the crystal's structure and ground state.", "The gap in r²SCAN is typically 20 to 30% too narrow, by our tests."], "caution": "Some of these results are doubtful; see the notes after them.", "values": {"net_doping_per_cm3": [1e+18, 1e+19, 1e+20, 1e+21], "seebeck_coefficient_microvolt_per_K": {"300 K": [-625, -427, -235, -87], "600 K": [-738, -540, -344, -166], "900 K": [-800, -602, -404, -213]}, "seebeck_coefficient_with_scattering_by_density_of_states_microvolt_per_K": {"300 K": [-561, -364, -173, -8], "600 K": [-660, -462, -265, -79], "900 K": [-724, -526, -328, -134]}, "seebeck_coefficient_by_axis_microvolt_per_K": {"a": {"300 K": [-625, -427, -236, -92], "600 K": [-740, -542, -346, -168], "900 K": [-799, -600, -403, -211]}, "c": {"300 K": [-623, -425, -231, -56], "600 K": [-724, -526, -330, -152], "900 K": [-808, -610, -413, -229]}}, "conductivity_over_relaxation_time_1e18_per_ohm_m_s": {"300 K": [0.0091, 0.091, 0.87, 6.0], "600 K": [0.0052, 0.052, 0.5, 4.0], "900 K": [0.0032, 0.032, 0.31, 2.7]}, "conductivity_over_relaxation_time_by_axis_1e18_per_ohm_m_s": {"a": {"300 K": [0.012, 0.12, 1.1, 7.7], "600 K": [0.0067, 0.067, 0.65, 5.2], "900 K": [0.0041, 0.041, 0.4, 3.5]}, "c": {"300 K": [0.0042, 0.042, 0.41, 2.6], "600 K": [0.0022, 0.022, 0.21, 1.6], "900 K": [0.0013, 0.013, 0.13, 1.1]}}, "fermi_level_above_the_conduction_band_bottom_eV": {"300 K": [-0.13, -0.07, 0.0, 0.09], "600 K": [-0.33, -0.21, -0.09, 0.05], "900 K": [-0.56, -0.39, -0.21, -0.02]}, "conductivity_mass_in_electron_masses": {"300 K": [3.1, 3.1, 3.2, 4.7], "600 K": [5.4, 5.4, 5.6, 7.0], "900 K": [8.9, 8.9, 9.0, 10]}, "seebeck_mass_in_electron_masses": {"300 K": [2.8, 2.8, 2.8, 3.0], "600 K": [3.3, 3.3, 3.3, 3.5], "900 K": [3.6, 3.6, 3.6, 3.6]}, "highest_power_factor_over_relaxation_time_1e10_W_per_m_K2_s": {"300 K": 5.6, "600 K": 11, "900 K": 12}, "doping_at_that_power_factor_per_cm3": {"300 K": 3e+20, "600 K": 9e+20, "900 K": 1e+21}, "seebeck_coefficient_at_that_power_factor_microvolt_per_K": {"300 K": -158, "600 K": -171, "900 K": -213}, "gap_of_these_bands_eV": 5.78}, "structure": {"origin_choice": 2, "cell": {"a": 5.89, "c": 12.98}, "sites": [["Rb", "4a", 0, 0.25, 0.125], ["Re", "4b", 0, 0.25, 0.625], ["O", "16f", 0.1181, 0.0399, 0.7012]], "relaxed_in": "r²SCAN", "starting_structure": "a calculated one from the Materials Project"}, "ground_state": {"method": "r²SCAN", "program": "dft", "energy_above_hull_meV_per_atom": 0, "magnetic_order": "none"}, "notes_on_the_results": {"notes": ["The bands are r²SCAN's, corrected by a fit to HSE06's own levels at 48 k-points. Near the edges the fit misses a point that is left out of it by about 3 meV, on average.", "The bands have a gap of 5.78 eV, against a gap of 4.70 eV in r²SCAN with spin–orbit coupling.", "Within 0.3 eV of their bottom, the conduction bands have minima at Γ (one valley) and at the zone-boundary point k = (0, 0, 1) (one valley, shared by 2 bands, 0.25 eV higher). Here k is in the reciprocal axes of the conventional cell. Valleys with a barrier of under 15 meV between them count as one.", "The highest power factor is sought among the dopings of 10¹⁷ to 10²¹ per cm³ that give the coefficient the carriers' own sign, and leave the Fermi level within 0.5 eV of the gap. At 900 K it is still rising at one of those limits."]}, "run_times": {"this_property": ["r²SCAN+SOC single point with band energies, 3 runs (12 atoms, 4×4×4 k-mesh): from 6 s (bands at 5 k-points) to 14 s (bands at 41 k-points) on 16 vCPUs (AMD EPYC), summing to 32 s.", "Gaussian-process model of a hybrid's correction to the bands, 3 runs: 1 to 2 s each on 4 vCPUs (AMD EPYC), summing to 4 s.", "HSE06+SOC single point with band energies, 2 runs (12 atoms, 16 k-points, light settings): 79 s (bands at 19 k-points) and 2.1 min (bands at 24 k-points) on 16 vCPUs (Intel Xeon).", "BoltzTraP2, band interpolation and Boltzmann transport (12 atoms, 15 bands, 51 irreducible k-points): 6 s on 4 vCPUs (AMD EPYC).", "BoltzTraP2, band interpolation and search for valleys (12 atoms, 15 bands, 51 irreducible k-points): 3 s on 4 vCPUs (AMD EPYC).", "Together these used 65 vCPU-minutes."]}}